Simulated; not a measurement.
{"formula": "YBiCr2O6", "space_group": "R3", "property": "orbital make-up of the electronic states", "method": {"name": "r²SCAN+U (U = 1 eV on Cr), with Löwdin's projections of the states", "program": "our DFT code", "known_error": "In our tests on eleven compounds of Cr to Ni, VASP's U, which acts on other orbitals than our DFT code's, gave the d states 1 to 9 points more of the valence edge, in one made the lowest empty state another band's, and moved the d states' centre up by up to 0.4 eV and the anion's p down by up to 0.6 in the five where those were compared, while another choice of orbitals often changes a share by 10 to 60% of itself."}, "notes": ["Our DFT code projects the states on free atoms' orbitals, made orthogonal by Löwdin's method, and our own script averages over energy, so counts and shares are approximate.", "A shell's centre is the mean energy of the middle 80% of its filled states, over all its element's atoms, and its marks are the means around their 10% and 90% points. Its count includes its share of the bonds, so a formally empty shell has one too.", "What a shell has below the lowest energy that is counted, as in the 2s bands of N, O and F, is left out, so its count can be short.", "Energies are from the valence-band top, and states are counted down to −12 eV, or −17 for Bi 6s. A shell may have gaps between its marks, so its centre is a mean and needn't be a level. Weight in a distant band can pull a mark far out, and the centre too.", "The U lowers the filled states of the shell that it acts on and raises the empty ones, so these figures depend on its size.", "The shares of the highest filled and the lowest empty state are means over any states that are degenerate with them. Those within 0.3 eV can differ, since a flatter band nearby can outweigh that state.", "The rest of the states lies in shells that aren't named, such as most elements' outer s, or in no orbital, as between the atoms. Most metals' empty p shells aren't projected on, so their neighbours' counts and shares take in part of that weight.", "The d shell of Y is wide enough to take in part of the neighbours' states, so its weight in the filled states can be too high.", "These states are calculated without spin–orbit coupling, which would split Bi 6p.", "The remaining notes are on the crystal's structure and ground state.", "In our tests on oxides, the gap in r²SCAN with a U missed measured ones by 0.5 eV on average, and was about as often too wide as too narrow.", "With spin–orbit coupling a gap in r²SCAN+U is usually too narrow, so it needn't be nearer the real one than the gap without.", "r²SCAN+U can choose the wrong magnetic order, or give one to a crystal that really has none."], "structure": {"cell": {"a": 5.466, "c": 13.326}, "sites": [["Y", "3a", 0, 0, 0], ["Bi", "3a", 0, 0, 0.5001], ["Cr", "3a", 0, 0, 0.2287], ["Cr", "3a", 0, 0, 0.7293], ["O", "9b", 0.0823, 0.7335, 0.3036], ["O", "9b", 0.098, 0.3455, 0.8051]], "relaxed_in": "r²SCAN+U (U = 1 eV on Cr)", "starting_structure": "a calculated one from the Alexandria database"}, "values": {"filled_shells": {"Y 4d": {"electrons_per_atom": 1.1, "centre_eV": -3.83, "lower_mark_eV": -5.7, "upper_mark_eV": -1.6}, "Bi 6s": {"electrons_per_atom": 1.8, "centre_eV": -8.63, "lower_mark_eV": -10.3, "upper_mark_eV": -1.3}, "Bi 6p": {"electrons_per_atom": 1.3, "centre_eV": -4.45, "lower_mark_eV": -5.9, "upper_mark_eV": -1.4}, "Cr 3d": {"electrons_per_atom": 4.1, "centre_eV": -2.39, "lower_mark_eV": -5.3, "upper_mark_eV": -0.3}, "O 2p": {"electrons_per_atom": 5.0, "centre_eV": -3.43, "lower_mark_eV": -5.5, "upper_mark_eV": -1.3}}, "shares_within_0.3_eV_of_the_valence_band_top_percent": {"O 2p": 45, "Cr 3d": 45, "Bi 6s": 4, "Bi 6p": 2, "Y 4d": 1, "the rest": 3}, "shares_within_0.3_eV_of_the_conduction_band_bottom_percent": {"Cr 3d": 74, "Bi 6p": 7, "O 2p": 7, "Y 4d": 2, "the rest": 10}, "shares_of_the_highest_filled_state_percent": {"O 2p": 59, "Cr 3d": 24, "Bi 6s": 7, "Bi 6p": 6, "Y 4d": 1, "the rest": 2}, "shares_of_the_lowest_empty_state_percent": {"Bi 6p": 56, "Cr 3d": 22, "O 2p": 8, "Y 4d": 4, "Bi 6s": 1, "the rest": 9}}, "ground_state": {"method": "r²SCAN+U", "program": "our DFT code", "energy_above_hull_meV_per_atom": 49, "magnetic_order": "ferrimagnetic"}, "notes_on_the_results": {"notes": ["The remaining notes are on the crystal's structure and ground state.", "Its opposed Cr moments are equal, as in an antiferromagnet, and it counts as ferrimagnetic only because no symmetry relates their sites."]}, "run_times": {"this_property": ["Our DFT code, r²SCAN+U single point with density of states (10 atoms, 6×6×6 k-mesh, 13×13×13 k-mesh for the density of states, spin-polarised): 61 s on 16 vCPUs (AMD EPYC)."]}}